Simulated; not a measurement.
{"formula": "Cs2Cr(SO4)2·6H2O", "space_group": "P2_1/c", "property": "refractive index and optical absorption", "method": {"name": "r²SCAN+U by independent particles, moved to HSE06's gap, without excitons, local fields, phonons or spin–orbit coupling", "program": "dft", "known_error": "We have no test on magnets, and in our tests on 54 other crystals with direct gaps over 1.2 eV, it missed the refractive index measured below the gap by 3% on average."}, "notes": ["In a magnet one shift for all transitions is crude, and those within an ion's own shell, which colour many such crystals, are missing.", "The onsets share the error of HSE06's gap. In our tests on 44 magnetic insulators of 3d metals, HSE06 missed the measured gap, mostly an edge of absorption, by 0.7 eV on average, and was usually too wide.", "The remaining notes are on the crystal's structure and ground state.", "In our tests on oxides, the gap in r²SCAN with a U missed measured ones by 0.5 eV on average, and was about as often too wide as too narrow.", "r²SCAN+U can choose the wrong magnetic order, or give one to a crystal that really has none."], "caution": "The crystal's structure or ground state is in some doubt; see the notes after the results.", "structure": {"cell": {"a": 6.326, "b": 12.876, "c": 9.513, "beta": 105.87}, "sites": [["Cs", "4e", 0.3529, 0.1455, 0.6179], ["Cr", "2a", 0, 0, 0], ["H", "4e", 0.0256, 0.6912, 0.6815], ["H", "4e", 0.0843, 0.6044, 0.7999], ["H", "4e", 0.0869, 0.1264, 0.2271], ["H", "4e", 0.31, 0.6422, 0.5321], ["H", "4e", 0.3196, 0.0966, 0.2006], ["H", "4e", 0.3338, 0.5685, 0.4058], ["S", "4e", 0.265, 0.6432, 0.1194], ["O", "4e", 0.0014, 0.1182, 0.8006], ["O", "4e", 0.0576, 0.6742, 0.1532], ["O", "4e", 0.1624, 0.1092, 0.1526], ["O", "4e", 0.2171, 0.5787, 0.9864], ["O", "4e", 0.2912, 0.5697, 0.498], ["O", "4e", 0.3896, 0.7372, 0.1007], ["O", "4e", 0.4023, 0.5814, 0.2442]], "relaxed_in": "r²SCAN+U (U = 1 eV on Cr)", "starting_structure": "a measured one from the Crystallography Open Database"}, "values": {"refractive_index_at_long_wavelengths": 1.51, "electronic_permittivity": 2.27, "refractive_index_at_589_nm": 1.52, "refractive_index_at_589_nm_by_polarisation": {"at 33° from a": 1.51, "along b": 1.51, "at 17° from c": 1.52}, "birefringence_at_long_wavelengths": 0.013, "birefringence_at_589_nm": 0.014, "abbe_number": 81, "onset_of_direct_absorption_at_1_per_μm_eV": 6.17, "onset_above_band_gap_eV": 2.2, "onset_of_direct_absorption_at_10_per_μm_eV": 9.15, "direct_absorption_at_589_nm_per_μm": 0, "efficiency_of_an_ideal_solar_cell_0.5_μm_thick_by_direct_absorption_percent": 0.0}, "ground_state": {"method": "r²SCAN+U", "program": "dft", "energy_above_hull_meV_per_atom": 31, "magnetic_order": "ferromagnetic", "kind_of_order_is_decided_in_this_method": false}, "notes_on_the_results": {"notes": ["Every transition is moved up by 1.66 eV, which makes the least direct gap 3.97 eV, as in HSE06. That is also its band gap.", "The transition across r²SCAN+U's least direct gap, at Γ, is forbidden or nearly so: its Kane energy 2|p|²/m is under 0.01 eV. No transition at that point up to 3.0 eV higher has a mean Kane energy of 1 eV.", "Direct absorption that is under 1 per μm, but can still matter in a thick piece, begins at the least direct gap of 3.97 eV.", "Some polarisation reaches 1 per μm at 6.10 eV, and at 7.18 eV all of them do, a spread of 1.09 eV. The first polarisation lies along c and the last along b, 90° apart. In between, the strongest absorption falls back to 1.4 per μm, at 6.34 eV.", "The remaining notes are on the crystal's structure and ground state.", "The magnetic order is undecided, since the lowest states are too close to rank with confidence."]}, "run_times": {"this_property": ["HSE06 single point with band energies (62 atoms, 12 k-points, bands at 7 k-points, spin-polarised): 1.7 min on 32 vCPUs (Intel Xeon).", "r²SCAN+U single point with independent-particle optics (62 atoms, 48 k-points, 322 bands, k·p interpolation between the k-points, spin-polarised): 3.1 min on 16 vCPUs (AMD EPYC).", "r²SCAN+U single point with independent-particle optics (62 atoms, 48 k-points, 1 k-point for the optics, 94 empty bands, spin-polarised): 77 s on 16 vCPUs (AMD EPYC).", "Together these used 2.1 vCPU-hours."]}}